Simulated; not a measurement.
{"material": "amorphous B₀.₇Sc₀.₃O₀.₉₁N₀.₃₉ on 4H-SiC", "family": "amorphous insulators on GaN and silicon carbide", "design": {"channel": "4H-SiC", "host": "B", "guest": "Sc", "share": 0.3, "nitrogen": 0.3}, "what": "one periodic stack of amorphous B₀.₇Sc₀.₃O₀.₉₁N₀.₃₉ and 4H-SiC(0001), with two interfaces", "formula": "Sc16B38C120H24N24O57Si120", "method": "Quenched from the melt with the learned potential PET-MAD, and partly relaxed in r²SCAN with the channel's inner planes held. The barriers use this stack's line-up, HSE06 edges for the channel, and dielectric-dependent PBE0 edges for the vibrating glass. The channel is two mirrored halves, whose backs are capped with hydrogen and face each other across a gap.", "check_against_measurements": {"summary": "Barriers for holes were compared with 18 photoemission values from three groups, mostly of simple oxides on GaN. A change of insulator within one group's values was 0.63 eV off, against 1.03 eV for predicting no change, but among the metal oxides alone it was hardly better than predicting no change. Barriers for electrons failed the same check (1.6 eV off, no better than no change), and oxynitrides, the interface's own dipole and the other properties are unchecked.", "properties": {"barrier for holes": {"bar": "missed, with an error in a change of 0.63 eV, where 0.5 was allowed and predicting no change gives 1.03", "least_change_taken_as_resolved": "0.65 eV"}}, "failed": {"barrier for electrons": "an error in a change of 1.63 eV, against a bar of 0.50 and 1.60 for predicting no change"}}, "known_limit": "Against 12 measured cases on GaN and SiC, ten of this method's conduction edges were within about 0.8 eV, as often high as low. MgO's was about 3 eV too low, and that of an oxide of Al and Ti 1.5 eV too high. So a change in the barrier for electrons between insulators was no better than predicting none.", "caveats": ["By our own rule, a cell is partly crystallised if its cations' strongest Bragg peak is over half a perfect crystal's. Glassy ones have 0.15 to 0.4 of it, and some lie between.", "The hybrid's gaps of these glasses can miss those of real films by about 2 eV either way. Silica's is 9.9 eV against a measured 8.9 (Afanas'ev and Stesmans, 2000), and MgO's barriers on GaN are 2.3 eV for holes and 0.1 for electrons, against a measured 1.2 and 2.8 (Supardan and colleagues, 2019)."], "quench_ps": 13.8, "partly_crystallised": false, "strongest_bragg_peak_of_the_cations": 0.133, "barriers_ev": {"electrons": 0.927, "holes": 2.114}, "r2scan_gap_at_one_k_point_ev": 1.382, "largest_force_left_ev_angstrom": 0.596, "structure_from_learned_potential": {"lattice_angstrom": [[9.228, 5.328, 0.0], [-9.228, 5.328, 0.0], [0.0, 0.0, 45.044]], "sites_fractional": [["Si", 0.0033, 0.4985, 0.6065], ["Si", 0.1623, 0.8347, 0.6096], ["Si", 0.9986, 0.0006, 0.6085], ["Si", 0.1608, 0.3343, 0.6084], ["Si", 0.3383, 0.668, 0.608], ["Si", 0.3286, 0.171, 0.6098], ["Si", 0.4976, 0.5047, 0.6079], ["Si", 0.6722, 0.8392, 0.6062], ["Si", 0.4943, 0.9963, 0.6095], ["Si", 0.6644, 0.3332, 0.6054], ["Si", 0.8302, 0.6565, 0.608], ["Si", 0.8289, 0.1638, 0.6082], ["C", 0.1697, 0.6701, 0.5955], ["C", 0.3299, 0.0023, 0.5959], ["C", 0.1632, 0.1688, 0.595], ["C", 0.3286, 0.498, 0.5941], ["C", 0.5013, 0.8343, 0.594], ["C", 0.4966, 0.3359, 0.5948], ["C", 0.6675, 0.6676, 0.5945], ["C", 0.8361, 0.0029, 0.5931], ["C", 0.6614, 0.1635, 0.5945], ["C", 0.8351, 0.4965, 0.5929], ["C", 0.9951, 0.8306, 0.595], ["C", 0.9962, 0.3301, 0.5938], ["Si", 0.1677, 0.668, 0.5528], ["Si", 0.3327, 0.0006, 0.5533], ["Si", 0.1659, 0.1671, 0.5527], ["Si", 0.3321, 0.4992, 0.5523], ["Si", 0.5, 0.8337, 0.5523], ["Si", 0.4987, 0.3335, 0.5525], ["Si", 0.667, 0.667, 0.5524], ["Si", 0.8342, 0.0007, 0.5519], ["Si", 0.6655, 0.1655, 0.5525], ["Si", 0.834, 0.4995, 0.5516], ["Si", 0.9991, 0.833, 0.5528], ["Si", 0.9991, 0.3321, 0.5521], ["C", 0.1667, 0.5, 0.5386], ["C", 0.3333, 0.8333, 0.5386], ["C", 0.1667, 1.0, 0.5386], ["C", 0.3333, 0.3333, 0.5386], ["C", 0.5, 0.6667, 0.5386], ["C", 0.5, 0.1667, 0.5386], ["C", 0.6667, 0.5, 0.5386], ["C", 0.8333, 0.8333, 0.5386], ["C", 0.6667, 1.0, 0.5386], ["C", 0.8333, 0.3333, 0.5386], ["C", 0.0, 0.6667, 0.5386], ["C", 0.0, 0.1667, 0.5386], ["Si", 0.1667, 0.5, 0.4966], ["Si", 0.3333, 0.8333, 0.4966], ["Si", 0.1667, 1.0, 0.4966], ["Si", 0.3333, 0.3333, 0.4966], ["Si", 0.5, 0.6667, 0.4966], ["Si", 0.5, 0.1667, 0.4966], ["Si", 0.6667, 0.5, 0.4966], ["Si", 0.8333, 0.8333, 0.4966], ["Si", 0.6667, 1.0, 0.4966], ["Si", 0.8333, 0.3333, 0.4966], ["Si", 0.0, 0.6667, 0.4966], ["Si", 0.0, 0.1667, 0.4966], ["C", 0.1667, 0.6667, 0.4826], ["C", 0.3333, 0.0, 0.4826], ["C", 0.1667, 0.1667, 0.4826], ["C", 0.3333, 0.5, 0.4826], ["C", 0.5, 0.8333, 0.4826], ["C", 0.5, 0.3333, 0.4826], ["C", 0.6667, 0.6667, 0.4826], ["C", 0.8333, 0.0, 0.4826], ["C", 0.6667, 0.1667, 0.4826], ["C", 0.8333, 0.5, 0.4826], ["C", 0.0, 0.8333, 0.4826], ["C", 0.0, 0.3333, 0.4826], ["Si", 0.1667, 0.6667, 0.4407], ["Si", 0.3333, 0.0, 0.4407], ["Si", 0.1667, 0.1667, 0.4407], ["Si", 0.3333, 0.5, 0.4407], ["Si", 0.5, 0.8333, 0.4407], ["Si", 0.5, 0.3333, 0.4407], ["Si", 0.6667, 0.6667, 0.4407], ["Si", 0.8333, 0.0, 0.4407], ["Si", 0.6667, 0.1667, 0.4407], ["Si", 0.8333, 0.5, 0.4407], ["Si", 0.0, 0.8333, 0.4407], ["Si", 0.0, 0.3333, 0.4407], ["C", 1.0, 0.5, 0.4268], ["C", 0.1667, 0.8333, 0.4268], ["C", 0.0, 0.0, 0.4268], ["C", 0.1667, 0.3333, 0.4268], ["C", 0.3333, 0.6667, 0.4268], ["C", 0.3333, 0.1667, 0.4268], ["C", 0.5, 0.5, 0.4268], ["C", 0.6667, 0.8333, 0.4268], ["C", 0.5, 1.0, 0.4268], ["C", 0.6667, 0.3333, 0.4268], ["C", 0.8333, 0.6667, 0.4268], ["C", 0.8333, 0.1667, 0.4268], ["Si", 1.0, 0.5, 0.3848], ["Si", 0.1667, 0.8333, 0.3848], ["Si", 0.0, 0.0, 0.3848], ["Si", 0.1667, 0.3333, 0.3848], ["Si", 0.3333, 0.6667, 0.3848], ["Si", 0.3333, 0.1667, 0.3848], ["Si", 0.5, 0.5, 0.3848], ["Si", 0.6667, 0.8333, 0.3848], ["Si", 0.5, 1.0, 0.3848], ["Si", 0.6667, 0.3333, 0.3848], ["Si", 0.8333, 0.6667, 0.3848], ["Si", 0.8333, 0.1667, 0.3848], ["C", 0.1667, 0.6667, 0.3708], ["C", 0.3333, 0.0, 0.3708], ["C", 0.1667, 0.1667, 0.3708], ["C", 0.3333, 0.5, 0.3708], ["C", 0.5, 0.8333, 0.3708], ["C", 0.5, 0.3333, 0.3708], ["C", 0.6667, 0.6667, 0.3708], ["C", 0.8333, 0.0, 0.3708], ["C", 0.6667, 0.1667, 0.3708], ["C", 0.8333, 0.5, 0.3708], ["C", 0.0, 0.8333, 0.3708], ["C", 0.0, 0.3333, 0.3708], ["H", 0.1667, 0.6667, 0.347], ["H", 0.3333, 0.0, 0.347], ["H", 0.1667, 0.1667, 0.347], ["H", 0.3333, 0.5, 0.347], ["H", 0.5, 0.8333, 0.347], ["H", 0.5, 0.3333, 0.347], ["H", 0.6667, 0.6667, 0.347], ["H", 0.8333, 0.0, 0.347], ["H", 0.6667, 0.1667, 0.347], ["H", 0.8333, 0.5, 0.347], ["H", 0.0, 0.8333, 0.347], ["H", 0.0, 0.3333, 0.347], ["Si", 0.9987, 0.4992, 0.9986], ["Si", 0.1662, 0.8317, 0.9993], ["Si", 0.0085, 0.0049, 0.9983], ["Si", 0.16, 0.3311, 0.0014], ["Si", 0.3313, 0.6659, 0.0009], ["Si", 0.3316, 0.164, 0.0002], ["Si", 0.495, 0.5004, 0.9985], ["Si", 0.6725, 0.8338, 0.9985], ["Si", 0.4962, 0.0041, 0.9988], ["Si", 0.6716, 0.3417, 0.9983], ["Si", 0.8282, 0.666, 0.0005], ["Si", 0.8346, 0.1675, 0.9994], ["C", 0.166, 0.6659, 0.0137], ["C", 0.3309, 0.9988, 0.0147], ["C", 0.1686, 0.1687, 0.0143], ["C", 0.3297, 0.499, 0.0139], ["C", 0.5023, 0.8361, 0.0118], ["C", 0.4997, 0.3346, 0.0123], ["C", 0.6623, 0.6659, 0.0144], ["C", 0.8379, 0.0013, 0.0128], ["C", 0.667, 0.1695, 0.0124], ["C", 0.8357, 0.5039, 0.0142], ["C", 0.9995, 0.8346, 0.0125], ["C", 0.9967, 0.3335, 0.0148], ["Si", 0.1662, 0.6663, 0.0557], ["Si", 0.3331, 0.9997, 0.056], ["Si", 0.1668, 0.1667, 0.056], ["Si", 0.3328, 0.4998, 0.0559], ["Si", 0.5008, 0.8342, 0.0551], ["Si", 0.5004, 0.3339, 0.055], ["Si", 0.6656, 0.6663, 0.0558], ["Si", 0.8345, 0.0001, 0.0552], ["Si", 0.6668, 0.1675, 0.055], ["Si", 0.8338, 0.5005, 0.0557], ["Si", 0.9999, 0.8338, 0.0552], ["Si", 0.999, 0.3335, 0.0561], ["C", 0.1667, 0.5, 0.0698], ["C", 0.3333, 0.8333, 0.0698], ["C", 0.1667, 1.0, 0.0698], ["C", 0.3333, 0.3333, 0.0698], ["C", 0.5, 0.6667, 0.0698], ["C", 0.5, 0.1667, 0.0698], ["C", 0.6667, 0.5, 0.0698], ["C", 0.8333, 0.8333, 0.0698], ["C", 0.6667, 1.0, 0.0698], ["C", 0.8333, 0.3333, 0.0698], ["C", 0.0, 0.6667, 0.0698], ["C", 0.0, 0.1667, 0.0698], ["Si", 0.1667, 0.5, 0.1118], ["Si", 0.3333, 0.8333, 0.1118], ["Si", 0.1667, 1.0, 0.1118], ["Si", 0.3333, 0.3333, 0.1118], ["Si", 0.5, 0.6667, 0.1118], ["Si", 0.5, 0.1667, 0.1118], ["Si", 0.6667, 0.5, 0.1118], ["Si", 0.8333, 0.8333, 0.1118], ["Si", 0.6667, 1.0, 0.1118], ["Si", 0.8333, 0.3333, 0.1118], ["Si", 0.0, 0.6667, 0.1118], ["Si", 0.0, 0.1667, 0.1118], ["C", 0.1667, 0.6667, 0.1258], ["C", 0.3333, 0.0, 0.1258], ["C", 0.1667, 0.1667, 0.1258], ["C", 0.3333, 0.5, 0.1258], ["C", 0.5, 0.8333, 0.1258], ["C", 0.5, 0.3333, 0.1258], ["C", 0.6667, 0.6667, 0.1258], ["C", 0.8333, 0.0, 0.1258], ["C", 0.6667, 0.1667, 0.1258], ["C", 0.8333, 0.5, 0.1258], ["C", 0.0, 0.8333, 0.1258], ["C", 0.0, 0.3333, 0.1258], ["Si", 0.1667, 0.6667, 0.1677], ["Si", 0.3333, 0.0, 0.1677], ["Si", 0.1667, 0.1667, 0.1677], ["Si", 0.3333, 0.5, 0.1677], ["Si", 0.5, 0.8333, 0.1677], ["Si", 0.5, 0.3333, 0.1677], ["Si", 0.6667, 0.6667, 0.1677], ["Si", 0.8333, 0.0, 0.1677], ["Si", 0.6667, 0.1667, 0.1677], ["Si", 0.8333, 0.5, 0.1677], ["Si", 0.0, 0.8333, 0.1677], ["Si", 0.0, 0.3333, 0.1677], ["C", 1.0, 0.5, 0.1815], ["C", 0.1667, 0.8333, 0.1815], ["C", 0.0, 0.0, 0.1815], ["C", 0.1667, 0.3333, 0.1815], ["C", 0.3333, 0.6667, 0.1815], ["C", 0.3333, 0.1667, 0.1815], ["C", 0.5, 0.5, 0.1815], ["C", 0.6667, 0.8333, 0.1815], ["C", 0.5, 1.0, 0.1815], ["C", 0.6667, 0.3333, 0.1815], ["C", 0.8333, 0.6667, 0.1815], ["C", 0.8333, 0.1667, 0.1815], ["Si", 1.0, 0.5, 0.2236], ["Si", 0.1667, 0.8333, 0.2236], ["Si", 0.0, 0.0, 0.2236], ["Si", 0.1667, 0.3333, 0.2236], ["Si", 0.3333, 0.6667, 0.2236], ["Si", 0.3333, 0.1667, 0.2236], ["Si", 0.5, 0.5, 0.2236], ["Si", 0.6667, 0.8333, 0.2236], ["Si", 0.5, 1.0, 0.2236], ["Si", 0.6667, 0.3333, 0.2236], ["Si", 0.8333, 0.6667, 0.2236], ["Si", 0.8333, 0.1667, 0.2236], ["C", 0.1667, 0.6667, 0.2376], ["C", 0.3333, 0.0, 0.2376], ["C", 0.1667, 0.1667, 0.2376], ["C", 0.3333, 0.5, 0.2376], ["C", 0.5, 0.8333, 0.2376], ["C", 0.5, 0.3333, 0.2376], ["C", 0.6667, 0.6667, 0.2376], ["C", 0.8333, 0.0, 0.2376], ["C", 0.6667, 0.1667, 0.2376], ["C", 0.8333, 0.5, 0.2376], ["C", 0.0, 0.8333, 0.2376], ["C", 0.0, 0.3333, 0.2376], ["H", 0.1667, 0.6667, 0.2613], ["H", 0.3333, 0.0, 0.2613], ["H", 0.1667, 0.1667, 0.2613], ["H", 0.3333, 0.5, 0.2613], ["H", 0.5, 0.8333, 0.2613], ["H", 0.5, 0.3333, 0.2613], ["H", 0.6667, 0.6667, 0.2613], ["H", 0.8333, 0.0, 0.2613], ["H", 0.6667, 0.1667, 0.2613], ["H", 0.8333, 0.5, 0.2613], ["H", 0.0, 0.8333, 0.2613], ["H", 0.0, 0.3333, 0.2613], ["O", 0.008, 0.2921, 0.9206], ["Sc", 0.3682, 0.2309, 0.8908], ["Sc", 0.697, 0.8403, 0.7164], ["N", 0.6907, 0.8287, 0.9602], ["N", 0.5095, 0.6682, 0.6882], ["O", 0.0479, 0.0299, 0.9615], ["O", 0.7106, 0.3863, 0.8592], ["O", 0.153, 0.3846, 0.8604], ["O", 0.8268, 0.5097, 0.7409], ["O", 0.0237, 0.4772, 0.8349], ["O", 0.711, 0.9905, 0.832], ["Sc", 0.9275, 0.8066, 0.6699], ["B", 0.2894, 0.9819, 0.7257], ["N", 0.5271, 0.4525, 0.7076], ["Sc", 0.4831, 0.9353, 0.7731], ["O", 0.8194, 0.5207, 0.9191], ["O", 0.161, 0.334, 0.7869], ["B", 0.4546, 0.6242, 0.6584], ["O", 0.7825, 0.6482, 0.7771], ["B", 0.3837, 0.5746, 0.9494], ["B", 0.5978, 0.2654, 0.8549], ["O", 0.3118, 0.1876, 0.6455], ["N", 0.6354, 0.6647, 0.8608], ["B", 0.4931, 0.3339, 0.7845], ["O", 0.9458, 0.2578, 0.7629], ["Sc", 0.2876, 0.7994, 0.9338], ["N", 0.4653, 0.5117, 0.961], ["B", 0.5078, 0.5279, 0.9279], ["B", 0.7675, 0.5158, 0.9488], ["B", 0.9652, 0.5654, 0.8341], ["O", 0.3227, 0.7311, 0.702], ["B", 0.0169, 0.2475, 0.7876], ["B", 0.4131, 0.6823, 0.7132], ["O", 0.3975, 0.5697, 0.9191], ["O", 0.7414, 0.6941, 0.697], ["B", 0.7453, 0.5171, 0.7633], ["Sc", 0.0094, 0.5785, 0.7141], ["Sc", 0.6936, 0.5324, 0.8886], ["O", 0.9001, 0.7811, 0.8204], ["O", 0.8836, 0.1595, 0.8653], ["O", 0.2315, 0.9821, 0.8324], ["B", 0.5007, 0.5584, 0.8483], ["O", 0.2613, 0.2864, 0.7136], ["N", 0.8286, 0.6223, 0.6452], ["O", 0.6919, 0.8653, 0.6426], ["O", 0.0027, 0.0024, 0.6454], ["O", 0.0239, 0.4877, 0.6427], ["N", 0.5878, 0.1802, 0.6894], ["B", 0.0942, 0.4722, 0.8604], ["O", 0.3472, 0.5246, 0.7263], ["Sc", 0.8171, 0.225, 0.6897], ["N", 0.1201, 0.5574, 0.7491], ["B", 0.7721, 0.0268, 0.8614], ["N", 0.4671, 0.1514, 0.8534], ["O", 0.6584, 0.6559, 0.9212], ["B", 0.4135, 0.0928, 0.9492], ["B", 0.6705, 0.7877, 0.875], ["O", 0.4383, 0.0209, 0.8058], ["O", 0.7406, 0.1855, 0.7335], ["Sc", 0.2669, 0.3442, 0.8274], ["O", 0.1659, 0.9485, 0.7417], ["O", 0.413, 0.9982, 0.7379], ["O", 0.4261, 0.1061, 0.9168], ["B", 0.5295, 0.0617, 0.9093], ["O", 0.7155, 0.0618, 0.7813], ["B", 0.7342, 0.9973, 0.6566], ["O", 0.4843, 0.9807, 0.6453], ["B", 0.0524, 0.8917, 0.7216], ["N", 0.6092, 0.3854, 0.7676], ["O", 0.4948, 0.5341, 0.6439], ["N", 0.6945, 0.3733, 0.9609], ["N", 0.4815, 0.0159, 0.9608], ["O", 0.9903, 0.1921, 0.7057], ["O", 0.673, 0.1589, 0.9092], ["O", 0.1452, 0.3464, 0.6472], ["B", 0.3736, 0.6512, 0.8087], ["O", 0.1721, 0.8234, 0.9634], ["N", 0.7223, 0.921, 0.8852], ["Sc", 0.8368, 0.3413, 0.9344], ["B", 0.8051, 0.1398, 0.7544], ["B", 0.1543, 0.0225, 0.8503], ["B", 0.0033, 0.2568, 0.9504], ["B", 0.383, 0.0513, 0.8298], ["O", 0.517, 0.7939, 0.7359], ["N", 0.4154, 0.5822, 0.8259], ["O", 0.0632, 0.4326, 0.6903], ["N", 0.2879, 0.9964, 0.6935], ["O", 0.1995, 0.1646, 0.8574], ["N", 0.1444, 0.8358, 0.6474], ["Sc", 0.1344, 0.3753, 0.7346], ["B", 0.9476, 0.0651, 0.7201], ["O", 0.1347, 0.3154, 0.9649], ["N", 0.8139, 0.1415, 0.646], ["N", 0.9872, 0.671, 0.8571], ["N", 0.6707, 0.3498, 0.6435], ["O", 0.3263, 0.6532, 0.9626], ["Sc", 0.0548, 0.2044, 0.8879], ["B", 0.9683, 0.7888, 0.8469], ["O", 0.1825, 0.145, 0.917], ["O", 0.019, 0.7649, 0.7073], ["O", 0.6967, 0.9859, 0.687], ["O", 0.9376, 0.1433, 0.8081], ["B", 0.7879, 0.0656, 0.8081], ["B", 0.5952, 0.5953, 0.6965], ["B", 0.0821, 0.4248, 0.6603], ["O", 0.9961, 0.4883, 0.9627], ["O", 0.1599, 0.7899, 0.8999], ["B", 0.7221, 0.7211, 0.9492], ["O", 0.3633, 0.6627, 0.6443], ["N", 0.7962, 0.6527, 0.9624], ["O", 0.5057, 0.411, 0.9111], ["B", 0.2157, 0.6305, 0.7693], ["O", 0.4797, 0.9173, 0.908], ["O", 0.8194, 0.4561, 0.6866], ["B", 0.8592, 0.6657, 0.8024], ["B", 0.3846, 0.4197, 0.7159], ["Sc", 0.6794, 0.9826, 0.9332], ["O", 0.0226, 0.9208, 0.8609], ["Sc", 0.6403, 0.3386, 0.7224], ["B", 0.1801, 0.1053, 0.9468], ["Sc", 0.4664, 0.9431, 0.6905], ["O", 0.3764, 0.2786, 0.7984], ["O", 0.8413, 0.0222, 0.7417], ["O", 0.8968, 0.5625, 0.8081], ["N", 0.8537, 0.1722, 0.9609], ["B", 0.7791, 0.4862, 0.659], ["B", 0.0864, 0.6794, 0.8822], ["B", 0.6033, 0.2434, 0.664], ["Sc", 0.1652, 0.1608, 0.6757], ["N", 0.3179, 0.1397, 0.9615], ["B", 0.2211, 0.9151, 0.6699], ["N", 0.3281, 0.7118, 0.7881], ["O", 0.4463, 0.4147, 0.8548], ["O", 0.1081, 0.5598, 0.8836], ["N", 0.9895, 0.9691, 0.708]]}, "structure_after_r2scan": {"lattice_angstrom": [[9.228, 5.328, 0.0], [-9.228, 5.328, 0.0], [0.0, 0.0, 45.044]], "sites_fractional": [["Si", 0.0051, 0.499, 0.6068], ["Si", 0.1662, 0.8352, 0.61], ["Si", 1.0, 0.9996, 0.6089], ["Si", 0.1637, 0.3363, 0.6083], ["Si", 0.3411, 0.6701, 0.6088], ["Si", 0.3303, 0.1724, 0.6101], ["Si", 0.4996, 0.5056, 0.6083], ["Si", 0.6739, 0.8401, 0.6065], ["Si", 0.5021, 0.0103, 0.6085], ["Si", 0.6672, 0.3331, 0.6063], ["Si", 0.8296, 0.6533, 0.6088], ["Si", 0.8323, 0.1643, 0.608], ["C", 0.1718, 0.6703, 0.5958], ["C", 0.3321, 0.0041, 0.5957], ["C", 0.1645, 0.1693, 0.5953], ["C", 0.3315, 0.5002, 0.5944], ["C", 0.5032, 0.8399, 0.5953], ["C", 0.4993, 0.3371, 0.5953], ["C", 0.6686, 0.6683, 0.5948], ["C", 0.838, 0.0025, 0.593], ["C", 0.6673, 0.1675, 0.5933], ["C", 0.8368, 0.4961, 0.5931], ["C", 0.997, 0.8295, 0.5958], ["C", 0.9989, 0.3315, 0.5938], ["Si", 0.168, 0.6677, 0.5529], ["Si", 0.3328, 0.0009, 0.5531], ["Si", 0.1659, 0.1672, 0.5528], ["Si", 0.3325, 0.4995, 0.5524], ["Si", 0.5002, 0.8349, 0.5527], ["Si", 0.4991, 0.3338, 0.5528], ["Si", 0.6674, 0.667, 0.5525], ["Si", 0.8347, 0.0006, 0.5519], ["Si", 0.6669, 0.1665, 0.552], ["Si", 0.8342, 0.4993, 0.5518], ["Si", 0.9989, 0.8324, 0.5531], ["Si", 0.9994, 0.3322, 0.5521], ["C", 0.1667, 0.5, 0.5386], ["C", 0.3333, 0.8333, 0.5386], ["C", 0.1667, 1.0, 0.5386], ["C", 0.3333, 0.3333, 0.5386], ["C", 0.5, 0.6667, 0.5386], ["C", 0.5, 0.1667, 0.5386], ["C", 0.6667, 0.5, 0.5386], ["C", 0.8333, 0.8333, 0.5386], ["C", 0.6667, 1.0, 0.5386], ["C", 0.8333, 0.3333, 0.5386], ["C", 0.0, 0.6667, 0.5386], ["C", 0.0, 0.1667, 0.5386], ["Si", 0.1667, 0.5, 0.4966], ["Si", 0.3333, 0.8333, 0.4966], ["Si", 0.1667, 1.0, 0.4966], ["Si", 0.3333, 0.3333, 0.4966], ["Si", 0.5, 0.6667, 0.4966], ["Si", 0.5, 0.1667, 0.4966], ["Si", 0.6667, 0.5, 0.4966], ["Si", 0.8333, 0.8333, 0.4966], ["Si", 0.6667, 1.0, 0.4966], ["Si", 0.8333, 0.3333, 0.4966], ["Si", 0.0, 0.6667, 0.4966], ["Si", 0.0, 0.1667, 0.4966], ["C", 0.1667, 0.6667, 0.4826], ["C", 0.3333, 0.0, 0.4826], ["C", 0.1667, 0.1667, 0.4826], ["C", 0.3333, 0.5, 0.4826], ["C", 0.5, 0.8333, 0.4826], ["C", 0.5, 0.3333, 0.4826], ["C", 0.6667, 0.6667, 0.4826], ["C", 0.8333, 0.0, 0.4826], ["C", 0.6667, 0.1667, 0.4826], ["C", 0.8333, 0.5, 0.4826], ["C", 0.0, 0.8333, 0.4826], ["C", 0.0, 0.3333, 0.4826], ["Si", 0.1667, 0.6667, 0.4407], ["Si", 0.3333, 0.0, 0.4407], ["Si", 0.1667, 0.1667, 0.4407], ["Si", 0.3333, 0.5, 0.4407], ["Si", 0.5, 0.8333, 0.4407], ["Si", 0.5, 0.3333, 0.4407], ["Si", 0.6667, 0.6667, 0.4407], ["Si", 0.8333, 0.0, 0.4407], ["Si", 0.6667, 0.1667, 0.4407], ["Si", 0.8333, 0.5, 0.4407], ["Si", 0.0, 0.8333, 0.4407], ["Si", 0.0, 0.3333, 0.4407], ["C", 1.0, 0.5, 0.4268], ["C", 0.1667, 0.8333, 0.4268], ["C", 0.0, 0.0, 0.4268], ["C", 0.1667, 0.3333, 0.4268], ["C", 0.3333, 0.6667, 0.4268], ["C", 0.3333, 0.1667, 0.4268], ["C", 0.5, 0.5, 0.4268], ["C", 0.6667, 0.8333, 0.4268], ["C", 0.5, 1.0, 0.4268], ["C", 0.6667, 0.3333, 0.4268], ["C", 0.8333, 0.6667, 0.4268], ["C", 0.8333, 0.1667, 0.4268], ["Si", 1.0, 0.5, 0.3848], ["Si", 0.1667, 0.8333, 0.3848], ["Si", 0.0, 0.0, 0.3848], ["Si", 0.1667, 0.3333, 0.3848], ["Si", 0.3333, 0.6667, 0.3848], ["Si", 0.3333, 0.1667, 0.3848], ["Si", 0.5, 0.5, 0.3848], ["Si", 0.6667, 0.8333, 0.3848], ["Si", 0.5, 1.0, 0.3848], ["Si", 0.6667, 0.3333, 0.3848], ["Si", 0.8333, 0.6667, 0.3848], ["Si", 0.8333, 0.1667, 0.3848], ["C", 0.1667, 0.6667, 0.3708], ["C", 0.3333, 0.0, 0.3708], ["C", 0.1667, 0.1667, 0.3708], ["C", 0.3333, 0.5, 0.3708], ["C", 0.5, 0.8333, 0.3708], ["C", 0.5, 0.3333, 0.3708], ["C", 0.6667, 0.6667, 0.3708], ["C", 0.8333, 0.0, 0.3708], ["C", 0.6667, 0.1667, 0.3708], ["C", 0.8333, 0.5, 0.3708], ["C", 0.0, 0.8333, 0.3708], ["C", 0.0, 0.3333, 0.3708], ["H", 0.1667, 0.6667, 0.347], ["H", 0.3333, 0.0, 0.347], ["H", 0.1667, 0.1667, 0.347], ["H", 0.3333, 0.5, 0.347], ["H", 0.5, 0.8333, 0.347], ["H", 0.5, 0.3333, 0.347], ["H", 0.6667, 0.6667, 0.347], ["H", 0.8333, 0.0, 0.347], ["H", 0.6667, 0.1667, 0.347], ["H", 0.8333, 0.5, 0.347], ["H", 0.0, 0.8333, 0.347], ["H", 0.0, 0.3333, 0.347], ["Si", 0.9994, 0.4981, 0.9991], ["Si", 0.167, 0.8297, 0.9997], ["Si", 0.0084, 0.0028, 0.9991], ["Si", 0.1604, 0.3296, 0.0019], ["Si", 0.3312, 0.6645, 0.0019], ["Si", 0.3319, 0.1618, 0.0006], ["Si", 0.4948, 0.4992, 0.9991], ["Si", 0.6728, 0.8327, 0.9991], ["Si", 0.4967, 0.002, 0.9999], ["Si", 0.6717, 0.3392, 0.9988], ["Si", 0.8274, 0.6639, 0.0006], ["Si", 0.8351, 0.1664, 0.0002], ["C", 0.1658, 0.6642, 0.0141], ["C", 0.3307, 0.9971, 0.0152], ["C", 0.1691, 0.1674, 0.0145], ["C", 0.3294, 0.4974, 0.0144], ["C", 0.5022, 0.8342, 0.0123], ["C", 0.4998, 0.3331, 0.0123], ["C", 0.6624, 0.6645, 0.0147], ["C", 0.8381, 0.0003, 0.0132], ["C", 0.6674, 0.1679, 0.0129], ["C", 0.8359, 0.5025, 0.0143], ["C", 0.9994, 0.8323, 0.0125], ["C", 0.9977, 0.3328, 0.0151], ["Si", 0.166, 0.6659, 0.0559], ["Si", 0.3328, 0.9993, 0.0562], ["Si", 0.167, 0.1665, 0.0561], ["Si", 0.3325, 0.4993, 0.0561], ["Si", 0.5008, 0.8338, 0.0553], ["Si", 0.5003, 0.3336, 0.0551], ["Si", 0.6655, 0.6661, 0.0559], ["Si", 0.8346, 0.9999, 0.0554], ["Si", 0.667, 0.1673, 0.0553], ["Si", 0.834, 0.5004, 0.0557], ["Si", 0.9998, 0.8332, 0.0553], ["Si", 0.9991, 0.3334, 0.0562], ["C", 0.1667, 0.5, 0.0698], ["C", 0.3333, 0.8333, 0.0698], ["C", 0.1667, 1.0, 0.0698], ["C", 0.3333, 0.3333, 0.0698], ["C", 0.5, 0.6667, 0.0698], ["C", 0.5, 0.1667, 0.0698], ["C", 0.6667, 0.5, 0.0698], ["C", 0.8333, 0.8333, 0.0698], ["C", 0.6667, 1.0, 0.0698], ["C", 0.8333, 0.3333, 0.0698], ["C", 0.0, 0.6667, 0.0698], ["C", 0.0, 0.1667, 0.0698], ["Si", 0.1667, 0.5, 0.1118], ["Si", 0.3333, 0.8333, 0.1118], ["Si", 0.1667, 1.0, 0.1118], ["Si", 0.3333, 0.3333, 0.1118], ["Si", 0.5, 0.6667, 0.1118], ["Si", 0.5, 0.1667, 0.1118], ["Si", 0.6667, 0.5, 0.1118], ["Si", 0.8333, 0.8333, 0.1118], ["Si", 0.6667, 1.0, 0.1118], ["Si", 0.8333, 0.3333, 0.1118], ["Si", 0.0, 0.6667, 0.1118], ["Si", 0.0, 0.1667, 0.1118], ["C", 0.1667, 0.6667, 0.1258], ["C", 0.3333, 0.0, 0.1258], ["C", 0.1667, 0.1667, 0.1258], ["C", 0.3333, 0.5, 0.1258], ["C", 0.5, 0.8333, 0.1258], ["C", 0.5, 0.3333, 0.1258], ["C", 0.6667, 0.6667, 0.1258], ["C", 0.8333, 0.0, 0.1258], ["C", 0.6667, 0.1667, 0.1258], ["C", 0.8333, 0.5, 0.1258], ["C", 0.0, 0.8333, 0.1258], ["C", 0.0, 0.3333, 0.1258], ["Si", 0.1667, 0.6667, 0.1677], ["Si", 0.3333, 0.0, 0.1677], ["Si", 0.1667, 0.1667, 0.1677], ["Si", 0.3333, 0.5, 0.1677], ["Si", 0.5, 0.8333, 0.1677], ["Si", 0.5, 0.3333, 0.1677], ["Si", 0.6667, 0.6667, 0.1677], ["Si", 0.8333, 0.0, 0.1677], ["Si", 0.6667, 0.1667, 0.1677], ["Si", 0.8333, 0.5, 0.1677], ["Si", 0.0, 0.8333, 0.1677], ["Si", 0.0, 0.3333, 0.1677], ["C", 1.0, 0.5, 0.1815], ["C", 0.1667, 0.8333, 0.1815], ["C", 0.0, 0.0, 0.1815], ["C", 0.1667, 0.3333, 0.1815], ["C", 0.3333, 0.6667, 0.1815], ["C", 0.3333, 0.1667, 0.1815], ["C", 0.5, 0.5, 0.1815], ["C", 0.6667, 0.8333, 0.1815], ["C", 0.5, 1.0, 0.1815], ["C", 0.6667, 0.3333, 0.1815], ["C", 0.8333, 0.6667, 0.1815], ["C", 0.8333, 0.1667, 0.1815], ["Si", 1.0, 0.5, 0.2236], ["Si", 0.1667, 0.8333, 0.2236], ["Si", 0.0, 0.0, 0.2236], ["Si", 0.1667, 0.3333, 0.2236], ["Si", 0.3333, 0.6667, 0.2236], ["Si", 0.3333, 0.1667, 0.2236], ["Si", 0.5, 0.5, 0.2236], ["Si", 0.6667, 0.8333, 0.2236], ["Si", 0.5, 1.0, 0.2236], ["Si", 0.6667, 0.3333, 0.2236], ["Si", 0.8333, 0.6667, 0.2236], ["Si", 0.8333, 0.1667, 0.2236], ["C", 0.1667, 0.6667, 0.2376], ["C", 0.3333, 0.0, 0.2376], ["C", 0.1667, 0.1667, 0.2376], ["C", 0.3333, 0.5, 0.2376], ["C", 0.5, 0.8333, 0.2376], ["C", 0.5, 0.3333, 0.2376], ["C", 0.6667, 0.6667, 0.2376], ["C", 0.8333, 0.0, 0.2376], ["C", 0.6667, 0.1667, 0.2376], ["C", 0.8333, 0.5, 0.2376], ["C", 0.0, 0.8333, 0.2376], ["C", 0.0, 0.3333, 0.2376], ["H", 0.1667, 0.6667, 0.2613], ["H", 0.3333, 0.0, 0.2613], ["H", 0.1667, 0.1667, 0.2613], ["H", 0.3333, 0.5, 0.2613], ["H", 0.5, 0.8333, 0.2613], ["H", 0.5, 0.3333, 0.2613], ["H", 0.6667, 0.6667, 0.2613], ["H", 0.8333, 0.0, 0.2613], ["H", 0.6667, 0.1667, 0.2613], ["H", 0.8333, 0.5, 0.2613], ["H", 0.0, 0.8333, 0.2613], ["H", 0.0, 0.3333, 0.2613], ["O", 0.0067, 0.2792, 0.9208], ["Sc", 0.3703, 0.2169, 0.894], ["Sc", 0.7158, 0.8439, 0.7163], ["N", 0.6933, 0.8284, 0.9608], ["N", 0.521, 0.6698, 0.6885], ["O", 0.0478, 0.0258, 0.9623], ["O", 0.728, 0.397, 0.8608], ["O", 0.1843, 0.3893, 0.865], ["O", 0.8265, 0.5046, 0.7427], ["O", 0.0734, 0.4906, 0.8361], ["O", 0.7318, 0.0158, 0.8327], ["Sc", 0.9393, 0.7997, 0.6693], ["B", 0.3029, 0.9831, 0.7264], ["N", 0.5382, 0.4576, 0.7089], ["Sc", 0.5053, 0.9454, 0.7743], ["O", 0.8058, 0.5141, 0.9186], ["O", 0.188, 0.3515, 0.7924], ["B", 0.4626, 0.6282, 0.6589], ["O", 0.7669, 0.6063, 0.7835], ["B", 0.3791, 0.5709, 0.9503], ["B", 0.6184, 0.2743, 0.8562], ["O", 0.314, 0.1859, 0.6458], ["N", 0.6699, 0.7008, 0.8601], ["B", 0.4952, 0.3109, 0.7855], ["O", 0.9827, 0.2573, 0.7626], ["Sc", 0.3011, 0.8034, 0.9353], ["N", 0.4621, 0.5095, 0.9617], ["B", 0.4996, 0.5241, 0.9284], ["B", 0.76, 0.5098, 0.9486], ["B", 0.0103, 0.5743, 0.8336], ["O", 0.3406, 0.7389, 0.7036], ["B", 0.0476, 0.257, 0.7894], ["B", 0.4296, 0.6869, 0.7137], ["O", 0.3894, 0.565, 0.9201], ["O", 0.7544, 0.6954, 0.6973], ["B", 0.738, 0.489, 0.7658], ["Sc", 0.0019, 0.5725, 0.716], ["Sc", 0.6825, 0.5344, 0.888], ["O", 0.9222, 0.7706, 0.8193], ["O", 0.8982, 0.2032, 0.8645], ["O", 0.2577, 0.9925, 0.8324], ["B", 0.539, 0.5929, 0.8466], ["O", 0.2716, 0.2952, 0.7126], ["N", 0.8245, 0.6103, 0.6459], ["O", 0.693, 0.8645, 0.6429], ["O", 0.0041, 0.9977, 0.646], ["O", 0.0266, 0.4885, 0.6432], ["N", 0.6053, 0.179, 0.6905], ["B", 0.1316, 0.4825, 0.8632], ["O", 0.3622, 0.5325, 0.7277], ["Sc", 0.8268, 0.2302, 0.6892], ["N", 0.1261, 0.5583, 0.7489], ["B", 0.801, 0.0647, 0.8611], ["N", 0.4874, 0.1578, 0.8553], ["O", 0.6498, 0.6523, 0.9215], ["B", 0.415, 0.0873, 0.95], ["B", 0.7211, 0.828, 0.873], ["O", 0.4673, 0.0307, 0.8074], ["O", 0.7775, 0.2011, 0.7335], ["Sc", 0.2997, 0.3632, 0.8305], ["O", 0.1789, 0.9505, 0.7419], ["O", 0.4283, 0.0054, 0.7394], ["O", 0.429, 0.093, 0.9176], ["B", 0.5399, 0.0572, 0.9103], ["O", 0.7426, 0.0741, 0.781], ["B", 0.7455, 0.9982, 0.6567], ["O", 0.5151, 0.0471, 0.6456], ["B", 0.0674, 0.8943, 0.7213], ["N", 0.6066, 0.352, 0.7672], ["O", 0.4969, 0.5339, 0.6444], ["N", 0.6954, 0.3684, 0.9612], ["N", 0.4822, 0.0123, 0.9621], ["O", 0.0027, 0.1923, 0.7035], ["O", 0.6807, 0.1607, 0.9103], ["O", 0.1506, 0.3492, 0.6474], ["B", 0.3896, 0.6613, 0.8073], ["O", 0.176, 0.8193, 0.964], ["N", 0.7827, 0.9619, 0.8848], ["Sc", 0.8436, 0.3473, 0.934], ["B", 0.8353, 0.1465, 0.7541], ["B", 0.1754, 0.03, 0.8492], ["B", 0.0041, 0.252, 0.951], ["B", 0.4084, 0.0622, 0.8311], ["O", 0.5385, 0.8051, 0.7358], ["N", 0.4434, 0.6096, 0.8261], ["O", 0.0739, 0.439, 0.6904], ["N", 0.3028, 0.9901, 0.6944], ["O", 0.2191, 0.1703, 0.858], ["N", 0.1549, 0.8356, 0.6482], ["Sc", 0.1441, 0.3838, 0.7309], ["B", 0.9638, 0.0682, 0.7188], ["O", 0.1352, 0.3124, 0.9654], ["N", 0.8222, 0.141, 0.6457], ["N", 0.0331, 0.6839, 0.8552], ["N", 0.6726, 0.3304, 0.6444], ["O", 0.3257, 0.6522, 0.9638], ["Sc", 0.0519, 0.1935, 0.8876], ["B", 0.0006, 0.7918, 0.8449], ["O", 0.1793, 0.1328, 0.9173], ["O", 0.0292, 0.764, 0.7081], ["O", 0.7102, 0.9876, 0.6872], ["O", 0.9602, 0.1523, 0.8094], ["B", 0.8112, 0.0815, 0.8083], ["B", 0.6074, 0.597, 0.6964], ["B", 0.0889, 0.4289, 0.6602], ["O", 0.9968, 0.486, 0.9631], ["O", 0.1828, 0.8011, 0.9001], ["B", 0.7171, 0.7162, 0.9494], ["O", 0.371, 0.669, 0.6452], ["N", 0.7889, 0.6457, 0.9626], ["O", 0.4951, 0.4054, 0.9113], ["B", 0.2265, 0.6347, 0.7681], ["O", 0.5003, 0.9149, 0.9093], ["O", 0.8218, 0.4514, 0.6873], ["B", 0.8748, 0.6463, 0.8037], ["B", 0.396, 0.4268, 0.716], ["Sc", 0.7035, 0.9894, 0.9328], ["O", 0.0431, 0.9238, 0.8584], ["Sc", 0.6445, 0.3381, 0.7203], ["B", 0.1792, 0.0974, 0.9473], ["Sc", 0.4857, 0.9481, 0.6956], ["O", 0.3879, 0.2699, 0.8019], ["O", 0.8602, 0.025, 0.7411], ["O", 0.9321, 0.5577, 0.8082], ["N", 0.8558, 0.1719, 0.9617], ["B", 0.774, 0.4695, 0.6592], ["B", 0.1199, 0.6916, 0.8816], ["B", 0.5951, 0.1929, 0.6599], ["Sc", 0.167, 0.1643, 0.6748], ["N", 0.3176, 0.1339, 0.9618], ["B", 0.2375, 0.9154, 0.6702], ["N", 0.339, 0.7181, 0.7868], ["O", 0.4945, 0.4509, 0.8534], ["O", 0.1385, 0.5704, 0.8857], ["N", 0.006, 0.9717, 0.7077]]}, "definitions": "The barrier for holes is the channel's valence edge less the insulator's, and that for electrons is the insulator's conduction edge less the channel's. By our own rule, the glass's valence edge passes over one filled level for every 20 anions, which in oxides usually puts it 0.2 to 0.7 eV under the highest, and with nitrogen can put it further. Its conduction edge passes over up to as many empty levels that are spread over fewer than ten atoms.", "run_times": ["r²SCAN and HSE06 on the channel's crystal (8 atoms): 8 s on 16 vCPUs (Intel Xeon).", "melt, quench and vibrations of the glass with PET-MAD, 6 runs (129 atoms): 2,625 to 3,085 s each on 4 vCPUs (AMD EPYC).", "r²SCAN relaxation of the glass in the DFT code, 6 runs (129 atoms): 164 to 560 s each on 16 vCPUs (AMD EPYC, Intel Xeon).", "levels of the glass in the DFT code, once with HSE06 and twice with dielectric-dependent PBE0, 6 runs (129 atoms): 253 to 499 s each on 16 vCPUs (AMD EPYC).", "melt and quench of the insulator on the channel with PET-MAD, 10 runs (303 atoms): 609 to 1,856 s each on 16 vCPUs (AMD EPYC, Intel Xeon).", "r²SCAN relaxation of the stack in the DFT code, 10 runs (399 atoms): 213 to 675 s each on 16 vCPUs (Intel Xeon)."]}